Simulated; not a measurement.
{"formula": "K2Hg2CdTe4", "space_group": "C2/m", "property": "electric field gradients and quadrupole couplings", "method": {"name": "r²SCAN+rVV10", "program": "dft", "known_error": "These runs use's own PAW data, which differ from the ground state's."}, "notes": ["The gradients are for atoms at rest. Vzz is the tensor's principal value of largest size. A coupling is the size of eQVzz/h, for the isotope's tabulated quadrupole moment Q (Stone, IAEA, INDC(NDS)-0833, 2021). A site's number counts its element's sites in the structure's order.", "Spin–orbit coupling is left out, which can move the gradients at and beside Hg and Te. In our tests it moved some heavy elements' by next to nothing, and Bi's in Bi₂Se₃ by over half.", "We haven't compared a gradient at Hg with measurement, so the known error doesn't cover it.", "The remaining notes are on the crystal's structure and ground state.", "Without spin–orbit coupling, a narrow gap in r²SCAN+rVV10 of a compound of Sb, Te, Hg or Tl can be too wide as well as too narrow."], "caution": "Some of these results are doubtful; see the notes after them.", "structure": {"cell": {"a": 17.527, "b": 4.4, "c": 8.173, "beta": 108.86}, "sites": [["K", "4i", 0.1238, 0, 0.5615], ["Hg", "4i", 0.3324, 0, 0.0126], ["Cd", "2a", 0, 0, 0], ["Te", "4i", 0.2143, 0, 0.2184], ["Te", "4i", 0.49, 0, 0.2386]], "relaxed_in": "r²SCAN+rVV10", "starting_structure": "a calculated one from the Alexandria database"}, "values": {"sites": {"K": {"Vzz_1e21_V_per_m2": -0.195, "asymmetry": 0.55, "isotope": "39K", "quadrupole_coupling_size_MHz": 0.284, "highest_NQR_line_MHz": 0.149}, "Hg": {"Vzz_1e21_V_per_m2": 16.4, "asymmetry": 0.85, "Vzz_axis": "towards a neighbouring Te", "isotope": "201Hg", "quadrupole_coupling_size_MHz": 153, "highest_NQR_line_MHz": 85.3}, "Cd": {"Vzz_1e21_V_per_m2": 16.8, "asymmetry": 0.08}, "Te1": {"Vzz_1e21_V_per_m2": -13.8, "asymmetry": 0.28}, "Te2": {"Vzz_1e21_V_per_m2": 24.4, "asymmetry": 0.82}}}, "ground_state": {"method": "r²SCAN+rVV10", "program": "dft", "energy_above_hull_meV_per_atom": 47, "magnetic_order": "none"}, "notes_on_the_results": {"notes": ["Where the asymmetry is near 1, Vzz's sign and axis say little."]}, "run_times": {"this_property": ["r²SCAN+rVV10 single point with electric field gradients (9 atoms, 144 k-points): 17 s on 4 vCPUs (Intel Xeon)."]}}